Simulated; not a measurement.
{"formula": "Y2Rh2ZnAl", "space_group": "Ibam", "property": "electric field gradients and quadrupole couplings", "method": {"name": "r²SCAN", "program": "dft", "known_error": "In our tests on 74 crystals, 83 quadrupole couplings of various elements lay typically 10% from the measured ones, and within 25% four times in five, though small ones can be far off."}, "notes": ["The gradients are for atoms at rest. Vzz is the tensor's principal value of largest size. A coupling is the size of eQVzz/h, for the isotope's tabulated quadrupole moment Q (Stone, IAEA, INDC(NDS)-0833, 2021)."], "caution": "Some of these results are doubtful; see the notes after them.", "values": {"sites": {"Y": {"Vzz_1e21_V_per_m2": 2.73, "asymmetry": 0.04}, "Rh": {"Vzz_1e21_V_per_m2": -4.04, "asymmetry": 0.34}, "Zn": {"Vzz_1e21_V_per_m2": -1.96, "asymmetry": 1.0, "isotope": "67Zn", "quadrupole_coupling_size_MHz": 5.79, "highest_NQR_line_MHz": 1.53}, "Al": {"Vzz_1e21_V_per_m2": -1.27, "asymmetry": 0.77, "Vzz_axis": "along b", "isotope": "27Al", "quadrupole_coupling_size_MHz": 4.52, "highest_NQR_line_MHz": 1.24}}}, "structure": {"cell": {"a": 5.659, "b": 14.273, "c": 5.723}, "sites": [["Y", "8j", 0.2358, 0.1703, 0], ["Rh", "8j", 0.2306, 0.3858, 0], ["Zn", "4a", 0, 0, 0.25], ["Al", "4b", 0.5, 0, 0.25]], "relaxed_in": "r²SCAN", "starting_structure": "a calculated one from the Alexandria database"}, "ground_state": {"method": "r²SCAN", "program": "dft", "energy_above_hull_meV_per_atom": 70, "magnetic_order": "none"}, "notes_on_the_results": {"notes": ["By Löwdin's projections, Al's p orbital along the axis of Vzz holds 0.82 electrons, and the two across it 0.77 each on average. These counts move charge from anions to cations, so they compare only between sites with like neighbours, and to about 0.03 electron. In our tests an imbalance of under 0.2 electron followed the gradient poorly.", "At Y, Rh and Zn, a coarser mesh of k-points may change the gradient by up to a quarter, or by 0.04 × 10²¹ V/m² where it is small.", "Where the asymmetry is near 1, Vzz's sign and axis say little."]}, "run_times": {"this_property": ["r²SCAN single point with electric field gradients, 2 runs (12 atoms): 11 s (432 k-points) and 18 s (864 k-points) on 16 vCPUs (AMD EPYC).", "r²SCAN single point (12 atoms, 432 k-points): 16 s on 16 vCPUs (AMD EPYC).", "Together these used 12 vCPU-minutes."]}}